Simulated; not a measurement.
{"material": "amorphous Mg₀.₈Al₀.₂O₀.₆₇N₀.₂₉ on GaN", "family": "amorphous insulators on GaN and silicon carbide", "design": {"channel": "GaN", "host": "Mg", "guest": "Al", "share": 0.2, "nitrogen": 0.3}, "what": "one cell of amorphous Mg₀.₈Al₀.₂O₀.₆₇N₀.₂₉", "formula": "Al14Mg56N20O47", "method": "Quenched from the melt with the learned potential PET-MAD, which also gave the vibrations, and relaxed with its cell in r²SCAN (our DFT code). The gap with vibrations is from one snapshot, so its difference from the gap at rest is noisy. A gap is at Γ. It passes over one filled level for every 20 anions, and up to as many empty ones that are spread over fewer than ten atoms. The optical permittivity is from r²SCAN in VASP.", "check_against_measurements": {"summary": "Barriers for holes were compared with 18 photoemission values from three groups, mostly of simple oxides on GaN. A change of insulator within one group's values was 0.63 eV off, against 1.03 eV for predicting no change, but among the metal oxides alone it was hardly better than predicting no change. Barriers for electrons failed the same check (1.6 eV off, no better than no change), and oxynitrides, the interface's own dipole and the other properties are unchecked.", "properties": {"barrier for holes": {"bar": "missed, with an error in a change of 0.63 eV, where 0.5 was allowed and predicting no change gives 1.03", "least_change_taken_as_resolved": "0.65 eV"}}, "failed": {"barrier for electrons": "an error in a change of 1.63 eV, against a bar of 0.50 and 1.60 for predicting no change"}}, "known_limit": "Against 12 measured cases on GaN and SiC, ten of this method's conduction edges were within about 0.8 eV, as often high as low. MgO's was about 3 eV too low, and that of an oxide of Al and Ti 1.5 eV too high. So a change in the barrier for electrons between insulators was no better than predicting none.", "caveats": ["By our own rule, a cell is partly crystallised if its cations' strongest Bragg peak is over half a perfect crystal's. Glassy ones have 0.15 to 0.4 of it, and some lie between.", "The hybrid's gaps of these glasses can miss those of real films by about 2 eV either way. Silica's is 9.9 eV against a measured 8.9 (Afanas'ev and Stesmans, 2000), and MgO's barriers on GaN are 2.3 eV for holes and 0.1 for electrons, against a measured 1.2 and 2.8 (Supardan and colleagues, 2019)."], "quench_ps": 13.8, "partly_crystallised": false, "density_g_cm3": 2.808, "optical_permittivity_zz": 3.378, "gap_ev": {"r2scan": 2.242, "hse06": 2.952, "dielectric_dependent_pbe0": 4.024, "dielectric_dependent_pbe0_with_vibrations": 3.984}, "cations": {"Al": {"anions_around": 4.0, "median_bond_angstrom": 1.817}, "Mg": {"anions_around": 4.286, "median_bond_angstrom": 2.059}}, "largest_force_left_ev_angstrom": 0.024, "structure_from_learned_potential": {"lattice_angstrom": [[11.843, 0.0, 0.0], [0.0, 11.843, 0.0], [0.0, 0.0, 11.843]], "sites_fractional": [["O", 0.7252, 0.8471, 0.638], ["Mg", 0.3937, 0.9777, 0.6832], ["O", 0.9531, 0.167, 0.0291], ["O", 0.5358, 0.3458, 0.1883], ["Mg", 0.8288, 0.6601, 0.2768], ["Al", 0.6146, 0.5578, 0.7287], ["Mg", 0.8962, 0.8831, 0.3635], ["Mg", 0.3185, 0.4942, 0.3437], ["Mg", 0.6877, 0.9916, 0.2273], ["O", 0.6526, 0.4814, 0.8475], ["N", 0.4418, 0.3205, 0.9064], ["O", 0.3801, 0.7215, 0.6103], ["O", 0.1735, 0.1253, 0.2021], ["Al", 0.4573, 0.8521, 0.2007], ["O", 0.713, 0.3167, 0.7193], ["N", 0.6949, 0.8678, 0.923], ["N", 0.7634, 0.372, 0.0099], ["O", 0.4443, 0.1186, 0.3284], ["Al", 0.5149, 0.0144, 0.4089], ["O", 0.079, 0.5766, 0.4463], ["O", 0.1777, 0.9787, 0.4104], ["Al", 0.4626, 0.1624, 0.9097], ["Mg", 0.6804, 0.9834, 0.7823], ["N", 0.727, 0.1077, 0.113], ["Mg", 0.6171, 0.5506, 0.4535], ["O", 0.958, 0.7844, 0.0153], ["O", 0.3837, 0.1138, 0.7863], ["O", 0.6927, 0.5272, 0.6058], ["O", 0.5998, 0.7121, 0.4903], ["Al", 0.9611, 0.102, 0.5249], ["O", 0.9147, 0.9586, 0.5137], ["Mg", 0.0356, 0.2879, 0.9474], ["Mg", 0.4056, 0.2067, 0.4682], ["Mg", 0.9679, 0.0209, 0.7754], ["O", 0.7065, 0.5617, 0.3142], ["Al", 0.566, 0.8079, 0.8588], ["Mg", 0.6735, 0.7871, 0.0829], ["O", 0.483, 0.5, 0.6823], ["Mg", 0.4021, 0.2251, 0.2096], ["Mg", 0.9013, 0.3901, 0.137], ["Mg", 0.243, 0.7809, 0.7101], ["Mg", 0.9681, 0.7953, 0.6408], ["Mg", 0.7481, 0.9773, 0.5448], ["Mg", 0.2777, 0.0311, 0.108], ["Mg", 0.2953, 0.8962, 0.3401], ["Mg", 0.6252, 0.0148, 0.0116], ["O", 0.0288, 0.1516, 0.4038], ["O", 0.3736, 0.3315, 0.3565], ["Al", 0.7178, 0.5264, 0.9775], ["Mg", 0.0509, 0.2461, 0.6977], ["N", 0.912, 0.6328, 0.6487], ["N", 0.6734, 0.0172, 0.3975], ["O", 0.0522, 0.0836, 0.6464], ["O", 0.5222, 0.9064, 0.7516], ["N", 0.4754, 0.8725, 0.3557], ["Mg", 0.2829, 0.7046, 0.2101], ["O", 0.8456, 0.5982, 0.922], ["Mg", 0.6469, 0.8254, 0.3723], ["O", 0.2835, 0.7339, 0.3704], ["Mg", 0.4056, 0.4713, 0.8379], ["O", 0.4516, 0.7813, 0.9496], ["Al", 0.2363, 0.6125, 0.894], ["O", 0.9354, 0.5595, 0.1897], ["Mg", 0.2211, 0.067, 0.8308], ["Mg", 0.2841, 0.2609, 0.9765], ["Mg", 0.4379, 0.4075, 0.061], ["Mg", 0.6908, 0.2754, 0.1471], ["N", 0.8327, 0.2885, 0.2699], ["O", 0.57, 0.9134, 0.1309], ["Mg", 0.5305, 0.1394, 0.6818], ["O", 0.2926, 0.5327, 0.5064], ["N", 0.977, 0.9894, 0.2301], ["Mg", 0.1494, 0.9566, 0.5715], ["Mg", 0.8189, 0.3839, 0.8459], ["Mg", 0.9, 0.874, 0.1362], ["O", 0.5919, 0.6941, 0.7653], ["N", 0.3095, 0.874, 0.1608], ["Mg", 0.9715, 0.6205, 0.0377], ["Mg", 0.1477, 0.4188, 0.7683], ["N", 0.6267, 0.3502, 0.437], ["Mg", 0.1919, 0.6824, 0.489], ["N", 0.2643, 0.5466, 0.7574], ["Mg", 0.1605, 0.4278, 0.4995], ["O", 0.2419, 0.9473, 0.7086], ["Mg", 0.8378, 0.4117, 0.614], ["Mg", 0.841, 0.7824, 0.8864], ["Al", 0.7825, 0.1886, 0.6823], ["Mg", 0.9572, 0.5618, 0.7947], ["Mg", 0.0616, 0.0558, 0.0785], ["N", 0.9692, 0.3897, 0.7741], ["O", 0.6819, 0.0866, 0.6479], ["O", 0.2951, 0.3378, 0.1229], ["N", 0.6181, 0.6152, 0.0532], ["Mg", 0.7691, 0.4187, 0.3559], ["O", 0.8757, 0.7134, 0.4322], ["O", 0.2151, 0.5563, 0.2215], ["O", 0.8509, 0.1272, 0.8018], ["N", 0.1743, 0.2477, 0.8461], ["O", 0.4556, 0.0482, 0.5471], ["N", 0.172, 0.982, 0.9708], ["Al", 0.9451, 0.5954, 0.5025], ["Mg", 0.6151, 0.3142, 0.8767], ["O", 0.0642, 0.3712, 0.0936], ["Mg", 0.0674, 0.5221, 0.2887], ["Mg", 0.312, 0.2612, 0.7183], ["Mg", 0.7986, 0.1571, 0.963], ["Al", 0.4674, 0.6555, 0.0297], ["Mg", 0.8779, 0.1389, 0.1889], ["O", 0.9626, 0.8618, 0.7942], ["Mg", 0.0785, 0.8463, 0.9176], ["O", 0.448, 0.2688, 0.6193], ["Mg", 0.1984, 0.478, 0.0768], ["N", 0.8651, 0.2207, 0.5544], ["O", 0.8914, 0.4572, 0.4638], ["N", 0.6098, 0.1313, 0.8791], ["Mg", 0.9592, 0.3025, 0.3982], ["O", 0.1046, 0.5628, 0.9484], ["O", 0.483, 0.5312, 0.3467], ["O", 0.178, 0.3284, 0.626], ["N", 0.3537, 0.556, 0.9904], ["O", 0.1075, 0.3718, 0.3503], ["Mg", 0.5782, 0.5879, 0.2186], ["Al", 0.0937, 0.0535, 0.3135], ["Al", 0.3551, 0.5715, 0.6356], ["O", 0.2158, 0.7582, 0.8751], ["Mg", 0.7617, 0.6962, 0.5801], ["Mg", 0.578, 0.3678, 0.6018], ["O", 0.3883, 0.1337, 0.0404], ["Mg", 0.3006, 0.8522, 0.9838], ["Mg", 0.1559, 0.2924, 0.2136], ["N", 0.77, 0.8193, 0.2349], ["O", 0.4536, 0.6986, 0.1775], ["O", 0.1254, 0.7911, 0.5918], ["Al", 0.5148, 0.3798, 0.3368], ["Mg", 0.7252, 0.1977, 0.415], ["Mg", 0.5599, 0.7931, 0.6339], ["Mg", 0.4325, 0.7241, 0.4392]]}, "structure_after_r2scan": {"lattice_angstrom": [[11.862, 0.228, -0.299], [0.228, 12.009, -0.032], [-0.299, -0.032, 11.513]], "sites_fractional": [["O", 0.7208, 0.8516, 0.6379], ["Mg", 0.3956, 0.9846, 0.68], ["O", 0.9519, 0.1894, 0.0543], ["O", 0.5345, 0.3365, 0.1897], ["Mg", 0.8258, 0.6585, 0.2798], ["Al", 0.6132, 0.5576, 0.7277], ["Mg", 0.8985, 0.8796, 0.3633], ["Mg", 0.317, 0.4886, 0.3357], ["Mg", 0.6886, 0.9872, 0.2283], ["O", 0.6071, 0.4833, 0.8567], ["N", 0.4354, 0.3181, 0.9043], ["O", 0.3791, 0.7184, 0.6048], ["O", 0.1661, 0.1249, 0.2012], ["Al", 0.4574, 0.856, 0.1946], ["O", 0.7128, 0.3164, 0.729], ["N", 0.6976, 0.8621, 0.9238], ["N", 0.7492, 0.3596, 0.007], ["O", 0.4367, 0.1138, 0.3258], ["Al", 0.5196, 0.0143, 0.4075], ["O", 0.0717, 0.583, 0.4449], ["O", 0.1896, 0.9861, 0.4157], ["Al", 0.461, 0.1622, 0.9098], ["Mg", 0.6809, 0.9674, 0.7749], ["N", 0.7319, 0.1018, 0.1161], ["Mg", 0.618, 0.5451, 0.4655], ["O", 0.9532, 0.7663, 0.0064], ["O", 0.3786, 0.1165, 0.7826], ["O", 0.7098, 0.528, 0.6216], ["O", 0.5993, 0.7062, 0.4925], ["Al", 0.9634, 0.0994, 0.5326], ["O", 0.9203, 0.958, 0.5183], ["Mg", 0.0334, 0.287, 0.9426], ["Mg", 0.4039, 0.2032, 0.4683], ["Mg", 0.994, 0.0318, 0.8074], ["O", 0.7064, 0.5673, 0.3261], ["Al", 0.5673, 0.8039, 0.8578], ["Mg", 0.675, 0.7832, 0.0838], ["O", 0.4907, 0.5036, 0.6558], ["Mg", 0.4039, 0.2229, 0.2067], ["Mg", 0.8978, 0.3703, 0.1332], ["Mg", 0.2487, 0.7789, 0.7057], ["Mg", 0.9679, 0.8118, 0.6348], ["Mg", 0.7541, 0.9796, 0.5482], ["Mg", 0.2687, 0.0362, 0.0984], ["Mg", 0.3001, 0.9027, 0.3348], ["Mg", 0.6335, 0.0108, 0.0061], ["O", 0.0213, 0.1454, 0.4044], ["O", 0.3799, 0.3304, 0.3579], ["Al", 0.7032, 0.515, 0.9821], ["Mg", 0.0519, 0.2502, 0.6944], ["N", 0.9208, 0.6531, 0.6627], ["N", 0.676, 0.0239, 0.3982], ["O", 0.0628, 0.0829, 0.6565], ["O", 0.5219, 0.9042, 0.7499], ["N", 0.4808, 0.873, 0.3558], ["Mg", 0.2807, 0.7076, 0.1998], ["O", 0.8343, 0.5599, 0.9184], ["Mg", 0.6534, 0.8169, 0.3778], ["O", 0.2803, 0.7446, 0.3622], ["Mg", 0.4235, 0.4744, 0.8377], ["O", 0.4502, 0.7755, 0.9394], ["Al", 0.2377, 0.609, 0.8878], ["O", 0.923, 0.5548, 0.19], ["Mg", 0.2181, 0.0741, 0.8176], ["Mg", 0.2841, 0.2639, 0.9731], ["Mg", 0.4325, 0.4067, 0.0634], ["Mg", 0.6878, 0.2686, 0.1525], ["N", 0.8305, 0.2878, 0.277], ["O", 0.5678, 0.9133, 0.1246], ["Mg", 0.5405, 0.1373, 0.688], ["O", 0.2871, 0.5356, 0.4942], ["N", 0.9812, 0.9805, 0.2282], ["Mg", 0.1522, 0.9547, 0.5738], ["Mg", 0.8241, 0.3908, 0.8523], ["Mg", 0.8979, 0.8678, 0.1275], ["O", 0.6024, 0.6956, 0.76], ["N", 0.3072, 0.8795, 0.1478], ["Mg", 0.9625, 0.6027, 0.0352], ["Mg", 0.1479, 0.4202, 0.7706], ["N", 0.6354, 0.3561, 0.443], ["Mg", 0.1878, 0.688, 0.4754], ["N", 0.2736, 0.5408, 0.7515], ["Mg", 0.1582, 0.4361, 0.499], ["O", 0.2529, 0.9406, 0.7125], ["Mg", 0.8408, 0.4017, 0.6178], ["Mg", 0.8405, 0.7862, 0.865], ["Al", 0.7924, 0.1903, 0.6963], ["Mg", 0.9592, 0.558, 0.7981], ["Mg", 0.0502, 0.0581, 0.0798], ["N", 0.9669, 0.3904, 0.7686], ["O", 0.6978, 0.0868, 0.6589], ["O", 0.2907, 0.3395, 0.1235], ["N", 0.6195, 0.6164, 0.0602], ["Mg", 0.7734, 0.4236, 0.3595], ["O", 0.8695, 0.7183, 0.44], ["O", 0.2064, 0.5632, 0.2179], ["O", 0.8754, 0.1478, 0.821], ["N", 0.1705, 0.249, 0.8449], ["O", 0.465, 0.0502, 0.5486], ["N", 0.1428, 0.9911, 0.9499], ["Al", 0.945, 0.6011, 0.5143], ["Mg", 0.6137, 0.3107, 0.88], ["O", 0.0586, 0.3843, 0.0871], ["Mg", 0.062, 0.5214, 0.2843], ["Mg", 0.3188, 0.2699, 0.7215], ["Mg", 0.7988, 0.1686, 0.9721], ["Al", 0.4674, 0.6555, 0.0294], ["Mg", 0.8784, 0.1342, 0.2061], ["O", 0.9533, 0.8789, 0.7919], ["Mg", 0.0706, 0.8366, 0.9148], ["O", 0.453, 0.2669, 0.6218], ["Mg", 0.1945, 0.4793, 0.0725], ["N", 0.8699, 0.2202, 0.5641], ["O", 0.8987, 0.4598, 0.4754], ["N", 0.6067, 0.1285, 0.8752], ["Mg", 0.9648, 0.3024, 0.404], ["O", 0.104, 0.5586, 0.9312], ["O", 0.4806, 0.5277, 0.342], ["O", 0.1776, 0.3308, 0.6232], ["N", 0.3545, 0.5563, 0.9957], ["O", 0.1053, 0.3709, 0.3471], ["Mg", 0.5767, 0.5922, 0.2258], ["Al", 0.095, 0.0514, 0.3149], ["Al", 0.3559, 0.5712, 0.626], ["O", 0.2109, 0.7536, 0.8724], ["Mg", 0.7607, 0.6955, 0.5964], ["Mg", 0.5785, 0.3613, 0.6058], ["O", 0.382, 0.1332, 0.0378], ["Mg", 0.3005, 0.856, 0.9679], ["Mg", 0.1504, 0.2918, 0.2067], ["N", 0.774, 0.8201, 0.2343], ["O", 0.4532, 0.704, 0.1784], ["O", 0.1246, 0.795, 0.5854], ["Al", 0.5172, 0.3787, 0.3392], ["Mg", 0.7319, 0.2035, 0.4206], ["Mg", 0.5552, 0.7945, 0.6278], ["Mg", 0.4324, 0.7229, 0.4309]]}, "run_times": ["r²SCAN and HSE06 on the channel's crystal in our DFT code (4 atoms): 11 s on 16 vCPUs (Intel Xeon).", "melt, quench and vibrations of the glass with PET-MAD, 6 runs (137 atoms): 3,003 to 3,242 s each on 4 vCPUs (AMD EPYC).", "r²SCAN relaxation of the glass in our DFT code, 6 runs (137 atoms): 147 to 644 s each on 16 vCPUs (Intel Xeon).", "levels of the glass in our DFT code, once with HSE06 and twice with dielectric-dependent PBE0, 6 runs (137 atoms): 400 to 563 s each on 16 vCPUs (Intel Xeon).", "melt and quench of the insulator on the channel with PET-MAD, 10 runs (321 atoms): 620 to 3,644 s each on 16 vCPUs (AMD EPYC, Intel Xeon).", "r²SCAN relaxation of the stack in our DFT code, 10 runs (411 atoms): 409 to 1,240 s each on 16 vCPUs (Intel Xeon)."]}